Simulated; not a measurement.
{"formula": "TaCu3Po4", "space_group": "P-43m", "property": "refractive index and optical absorption", "method": {"name": "r²SCAN with spin–orbit coupling, by independent particles, with the shift that would give HSE06's gap without the coupling, and without excitons, local fields or phonons", "program": "dft", "known_error": "In our tests it missed 15 measured gaps of compounds of Tl, Pb or Bi by 0.4 eV on average, mostly too low, and eight refractive indices were 4% too high."}, "notes": ["Each transition is smeared by 0.1 eV, which limits how well an onset is placed.", "The remaining notes are on the crystal's structure and ground state.", "Nearly all the compounds of Po from which the hull is built are copies of like elements' compounds, so a missing competing phase is likelier than usual.", "Without spin–orbit coupling, the gap in r²SCAN+rVV10 of a compound of Pb, Bi or Po can be far wider than the real one, as it is in PbTe and Bi₂Te₃.", "With spin–orbit coupling a gap in r²SCAN+rVV10 is usually too narrow, so it needn't be nearer the real one than the gap without."], "caution": "Some of these results are doubtful; see the notes after them.", "values": {"refractive_index_at_long_wavelengths": 3.25, "electronic_permittivity": 10.6, "refractive_index_at_589_nm": 4.51, "abbe_number": null, "onset_of_direct_absorption_at_1_per_μm_eV": 1.65, "onset_above_band_gap_eV": 0.57, "onset_of_direct_absorption_at_10_per_μm_eV": 2.04, "direct_absorption_at_589_nm_per_μm": 15, "efficiency_of_an_ideal_solar_cell_0.5_μm_thick_by_direct_absorption_percent": 16.6}, "structure": {"cell": {"a": 6.031}, "sites": [["Ta", "1a", 0, 0, 0], ["Cu", "3d", 0.5, 0, 0], ["Po", "4e", 0.2633, 0.2633, 0.2633]], "relaxed_in": "r²SCAN+rVV10", "starting_structure": "a guess, made by putting other elements into another crystal's structure, with its cell estimated from like compounds, by learned potentials and a fit to DFT's volumes"}, "ground_state": {"method": "r²SCAN+rVV10", "program": "dft", "energy_above_hull_meV_per_atom": 14, "magnetic_order": "none"}, "notes_on_the_results": {"notes": ["Every transition is moved up by 0.48 eV, which without the coupling would make the least direct gap 1.98 eV, as in HSE06. The coupling narrows r²SCAN's least direct gap by 0.35 eV, to 1.15 eV, which the shift makes 1.63 eV. It narrows r²SCAN's band gap by 0.27 eV, and the same change turns the 1.35 eV in HSE06 into 1.07 eV.", "Up to 9 eV, the mean ε₂, smoothed by 0.1 eV, has peaks of 14 at 2.9 eV, 11 at 3.9 eV and 8.1 at 6.7 eV.", "Light of 589 nm lies above the direct gap, so the index there is the real part of a complex one, which we haven't tested and which can change fast with the wavelength. The index doesn't rise from 656 nm to 486, where it is 4.09 and 3.71, so it has no Abbe number.", "Sunlight (AM1.5G) offers 44.8 mA/cm² above the band gap of 1.07 eV, of which a film 500 nm thick on a mirror, with no reflection at its front, absorbs 23.6 by direct transitions. With only the radiative loss of a perfect absorber with that gap, a film's efficiency would be 16.6%. With so indirect a gap a real film also absorbs with a phonon's help, as silicon does, and could be far more efficient.", "Without the coupling, by the same functional and shift, absorption would reach 1 per μm at 1.98 eV, which is 0.63 eV above its band gap of 1.35 eV; at 589 nm the absorption would be 7.7 per μm and the index 4.22; a film's efficiency would be 14.1%."]}, "run_times": {"this_property": ["r²SCAN single point, 2 runs (8 atoms): 12 s (54 k-points) and 21 s (256 k-points) on 4 vCPUs (Intel Xeon).", "r²SCAN single point with band energies, 2 runs (8 atoms, 5×5×5 k-mesh): 34 s (bands at 36 k-points) and 39 s (bands at 33 k-points) on 4 vCPUs (Intel Xeon).", "HSE06 single point with band energies (8 atoms, 5×5×5 k-mesh, bands at 7 k-points): 92 s on 16 vCPUs (Intel Xeon).", "r²SCAN+SOC single point with band energies (8 atoms, 5×5×5 k-mesh, with a search for the band edges over many further k-points): 3.6 min on 16 vCPUs (Intel Xeon).", "r²SCAN+SOC single point with independent-particle optics (8 atoms, 128 k-points, 16,000-point k-mesh for the optics, 90 empty bands): 22 min on 32 vCPUs (AMD EPYC).", "r²SCAN single point with independent-particle optics (8 atoms, 128 k-points, 16,000-point k-mesh for the optics, 45 empty bands): 6.4 min on 16 vCPUs (Intel Xeon).", "r²SCAN single point with independent-particle optics (8 atoms, 128 k-points, 45 empty bands, k·p interpolation between the k-points): 3.0 min on 4 vCPUs (Intel Xeon).", "Together these used 15 vCPU-hours."]}}